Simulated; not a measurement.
{"material": "monolayer arsenene on TaS₂", "family": "contacts to monolayer semiconductors", "design": {"channel": "arsenene", "contact": "TaS2", "face": null}, "system": "monolayer arsenene on TaS₂", "channel": "arsenene", "contact": "TaS₂", "contact_structure": "2H", "contact_face": "(0001)", "method": "One unstrained sheet on a slab of the contact, relaxed in r²SCAN+rVV10 by our DFT code, with 0.1 eV of Gaussian smearing, from a structure that the learned potential PET-MAD had chosen and relaxed. The free sheet's HSE06 band edges, with spin–orbit shifts from r²SCAN in VASP, are placed by the electrostatic potential at the sheet's innermost atoms. The values are the cells' weighted mean.", "check_against_measurements": {"summary": "Against published spectra of 18 monolayers on clean conductors (such as those of Bruix et al.), hole barriers were 0.20 eV off (root mean square, and 0.64 at worst), and the change from one channel to another 0.13 eV off, while three monolayer transistors' electron barriers (Xing et al. and Liu et al.) were 0.16 to 0.63 eV under the calculated ones. The change from one contact to another is much less sure: in those spectra it was 0.23 eV off, no better than predicting no change (0.20), and in devices, mostly of thicker flakes that were calculated as one sheet, it was 0.34 eV off against 0.42, a gain that rests on one laboratory's series, with only 5 of 14 large calculated changes measured at half their size or more. One more measured contact gave no result, as its relaxation didn't settle. A later comparison, with one spectrum each of MoSSe, WSSe, PtTe₂, phosphorene, arsenene and PbI₂ (such as that of Sakano et al.), was worse: their hole barriers were 0.38 eV off (0.73 for phosphorene), and a change of channel 0.41 eV, against 0.73 for predicting none. Beyond those, only the dichalcogenides of Mo and W, PtSe₂, InSe and GaSe were compared. The other properties, the metallic compounds and most of the other contacts weren't.", "properties": {"electron barrier": {"bar": "missed, with an error of 0.23 eV in a change of contact in spectra, against 0.20 for predicting no change, though it met the bar in devices and, over all the spectra, for a change of channel", "least_change_taken_as_resolved": "0.45 eV"}, "hole barrier": {"bar": "missed, with an error of 0.23 eV in a change of contact in spectra, against 0.20 for predicting no change, though it met the bar in devices and, over all the spectra, for a change of channel", "least_change_taken_as_resolved": "0.45 eV"}}, "failed": {"a barrier's change between two contacts, against spectra": "an error in a change of 0.23 eV, against a bar of 0.40 and 0.20 for predicting no change, though it beat that against devices"}}, "limits": "This is an ideal, clean and static contact to an undoped sheet, unlike a metal that is evaporated straight onto one. The free sheet's edges are moved rigidly, which leaves out the contact's screening of the gap and the mixing of their states. Barriers read from transistors can be far lower. Only pure Fe, Co and Ni have spin, and no charge density wave is looked for, though a contact's free top layer can relax into one. The sheet can shift one thin slab's work function by up to about 0.3 eV.", "definitions": "The electron barrier is the sheet's conduction edge less the Fermi level, and the hole barrier the Fermi level less its valence edge. The spacing is between the two facing planes of atoms. The work of separation parts the two without letting either relax.", "free_sheet": {"structure": "buckled honeycomb", "lattice_A": [3.559, 3.559], "ionisation_energy_eV": 5.683, "electron_affinity_eV": 3.578}, "values": {"electron_barrier_eV": 1.936, "hole_barrier_eV": 0.169, "work_function_of_slab_underside_eV": 6.11, "vacuum_level_change_on_adding_sheet_eV": -0.6, "rigid_work_of_separation_J_per_m2": 0.281, "spacing_between_outer_planes_A": 3.29}, "cells": [{"contact_thickness": "2 layers", "contact_strains": [0.0413, -0.036], "area_A2": 153.61, "weight": 1, "values": {"electron_barrier_eV": 1.936, "hole_barrier_eV": 0.169, "work_function_of_slab_underside_eV": 6.11, "vacuum_level_change_on_adding_sheet_eV": -0.6, "rigid_work_of_separation_J_per_m2": 0.281, "spacing_between_outer_planes_A": 3.29}, "largest_force_eV_per_A": 0.022, "structure_from_learned_potential": {"cell_A": [[-10.678, -6.165, 0.0], [3.559, -12.33, 0.0], [0.0, 0.0, 28.126]], "symbols": ["As", "As", "As", "As", "As", "As", "As", "As", "As", "As", "As", "As", "As", "As", "As", "As", "As", "As", "As", "As", "As", "As", "As", "As", "As", "As", "As", "As", "S", "S", "S", "S", "S", "S", "S", "S", "S", "S", "S", "S", "S", "S", "S", "S", "Ta", "Ta", "Ta", "Ta", "Ta", "Ta", "Ta", "Ta", "Ta", "Ta", "Ta", "Ta", "Ta", "Ta", "Ta", "Ta", "S", "S", "S", "S", "S", "S", "S", "S", "S", "S", "S", "S", "S", "S", "S", "S", "S", "S", "S", "S", "S", "S", "S", "S", "S", "S", "S", "S", "S", "S", "S", "S", "Ta", "Ta", "Ta", "Ta", "Ta", "Ta", "Ta", "Ta", "Ta", "Ta", "Ta", "Ta", "Ta", "Ta", "Ta", "Ta", "S", "S", "S", "S", "S", "S", "S", "S", "S", "S", "S", "S", "S", "S", "S", "S"], "positions_A": [[-5.746, -15.868, 19.615], [-3.932, -14.798, 20.919], [-7.486, -12.758, 19.617], [-5.681, -11.754, 20.98], [-9.236, -9.686, 19.723], [-7.473, -8.658, 21.126], [-3.934, -12.744, 19.526], [-2.146, -11.748, 20.911], [-5.701, -9.64, 19.689], [-3.897, -8.648, 21.046], [-7.514, -6.607, 19.73], [-5.707, -5.533, 21.037], [-0.356, -12.773, 19.538], [1.372, -11.748, 20.986], [-2.14, -9.644, 19.599], [-0.362, -8.664, 21.005], [-3.936, -6.592, 19.662], [-2.138, -5.58, 21.027], [-5.728, -3.543, 19.558], [-3.943, -2.496, 20.921], [1.406, -9.685, 19.607], [3.179, -8.654, 20.996], [-0.355, -6.602, 19.636], [1.425, -5.606, 21.046], [-2.116, -3.553, 19.617], [-0.388, -2.516, 21.066], [-0.365, -0.464, 19.684], [1.381, 0.616, 21.075], [-7.192, -6.935, 16.318], [-4.744, -4.624, 16.362], [-2.3, -2.28, 16.362], [0.163, 0.027, 16.33], [-6.333, -10.009, 16.325], [-3.868, -7.707, 16.343], [-1.417, -5.374, 16.356], [1.024, -3.052, 16.322], [-5.437, -13.088, 16.359], [-2.989, -10.778, 16.365], [-0.527, -8.458, 16.362], [1.906, -6.141, 16.343], [-4.515, -16.18, 16.354], [-2.084, -13.857, 16.387], [0.376, -11.528, 16.367], [2.822, -9.227, 16.354], [-5.765, -8.2, 14.775], [-3.318, -5.884, 14.803], [-0.884, -3.561, 14.796], [-9.103, -7.414, 14.769], [-4.883, -11.28, 14.8], [-2.43, -8.968, 14.805], [0.008, -6.648, 14.798], [-8.228, -10.503, 14.776], [-3.986, -14.354, 14.818], [-1.541, -12.044, 14.828], [0.907, -9.724, 14.807], [-7.332, -13.582, 14.797], [-6.648, -5.109, 14.792], [-4.212, -2.794, 14.825], [1.796, -12.803, 14.804], [-6.426, -16.657, 14.791], [-7.19, -6.915, 13.229], [-4.74, -4.601, 13.26], [-2.316, -2.287, 13.261], [0.136, 0.028, 13.239], [-6.309, -10.014, 13.234], [-3.849, -7.694, 13.246], [-1.419, -5.377, 13.251], [1.018, -3.065, 13.23], [-5.417, -13.093, 13.258], [-2.966, -10.783, 13.263], [-0.526, -8.464, 13.255], [1.912, -6.156, 13.242], [-4.518, -16.159, 13.254], [-2.078, -13.853, 13.278], [0.357, -11.539, 13.266], [2.809, -9.229, 13.251], [-5.413, -6.422, 10.108], [-2.966, -4.11, 10.108], [-0.519, -1.798, 10.108], [-8.75, -5.651, 10.108], [-4.523, -9.504, 10.108], [-2.076, -7.193, 10.108], [0.371, -4.881, 10.108], [-7.86, -8.734, 10.108], [-3.634, -12.587, 10.108], [-1.186, -10.275, 10.108], [1.261, -7.963, 10.108], [-6.97, -11.816, 10.108], [-2.744, -15.67, 10.108], [-0.297, -13.358, 10.108], [2.15, -11.046, 10.108], [-6.081, -14.899, 10.108], [-5.932, -8.22, 8.558], [-3.485, -5.908, 8.558], [-1.038, -3.596, 8.558], [-9.269, -7.45, 8.558], [-5.042, -11.303, 8.558], [-2.595, -8.991, 8.558], [-0.148, -6.679, 8.558], [-8.38, -10.532, 8.558], [-4.153, -14.385, 8.558], [-1.706, -12.073, 8.558], [0.742, -9.761, 8.558], [-7.49, -13.615, 8.558], [-6.822, -5.138, 8.558], [-4.375, -2.826, 8.558], [1.631, -12.844, 8.558], [-6.6, -16.697, 8.558], [-5.413, -6.422, 7.0], [-2.966, -4.11, 7.0], [-0.519, -1.798, 7.0], [-8.75, -5.651, 7.0], [-4.523, -9.504, 7.0], [-2.076, -7.193, 7.0], [0.371, -4.881, 7.0], [-7.86, -8.734, 7.0], [-3.634, -12.587, 7.0], [-1.186, -10.275, 7.0], [1.261, -7.963, 7.0], [-6.97, -11.816, 7.0], [-2.744, -15.67, 7.0], [-0.297, -13.358, 7.0], [2.15, -11.046, 7.0], [-6.081, -14.899, 7.0]]}, "structure_after_dft": {"cell_A": [[-10.678, -6.165, 0.0], [3.559, -12.33, 0.0], [0.0, 0.0, 28.126]], "symbols": ["As", "As", "As", "As", "As", "As", "As", "As", "As", "As", "As", "As", "As", "As", "As", "As", "As", "As", "As", "As", "As", "As", "As", "As", "As", "As", "As", "As", "S", "S", "S", "S", "S", "S", "S", "S", "S", "S", "S", "S", "S", "S", "S", "S", "Ta", "Ta", "Ta", "Ta", "Ta", "Ta", "Ta", "Ta", "Ta", "Ta", "Ta", "Ta", "Ta", "Ta", "Ta", "Ta", "S", "S", "S", "S", "S", "S", "S", "S", "S", "S", "S", "S", "S", "S", "S", "S", "S", "S", "S", "S", "S", "S", "S", "S", "S", "S", "S", "S", "S", "S", "S", "S", "Ta", "Ta", "Ta", "Ta", "Ta", "Ta", "Ta", "Ta", "Ta", "Ta", "Ta", "Ta", "Ta", "Ta", "Ta", "Ta", "S", "S", "S", "S", "S", "S", "S", "S", "S", "S", "S", "S", "S", "S", "S", "S"], "positions_A": [[-5.742, -15.87, 19.555], [-3.943, -14.804, 20.874], [-7.495, -12.766, 19.56], [-5.687, -11.757, 20.914], [-9.249, -9.691, 19.659], [-7.474, -8.662, 21.037], [-3.936, -12.756, 19.486], [-2.149, -11.745, 20.861], [-5.706, -9.652, 19.621], [-3.901, -8.652, 20.977], [-7.5, -6.608, 19.666], [-5.704, -5.541, 20.983], [-0.361, -12.778, 19.502], [1.375, -11.744, 20.922], [-2.147, -9.65, 19.546], [-0.367, -8.666, 20.946], [-3.926, -6.589, 19.618], [-2.133, -5.579, 20.984], [-5.722, -3.54, 19.533], [-3.944, -2.491, 20.893], [1.396, -9.685, 19.549], [3.172, -8.66, 20.929], [-0.359, -6.599, 19.592], [1.428, -5.607, 20.985], [-2.126, -3.545, 19.585], [-0.382, -2.511, 21.001], [-0.366, -0.463, 19.621], [1.384, 0.613, 20.994], [-7.23, -6.897, 16.26], [-4.774, -4.592, 16.297], [-2.329, -2.246, 16.295], [0.128, 0.064, 16.267], [-6.372, -9.972, 16.266], [-3.909, -7.677, 16.285], [-1.456, -5.345, 16.298], [0.988, -3.018, 16.264], [-5.474, -13.057, 16.297], [-3.027, -10.744, 16.295], [-0.568, -8.429, 16.305], [1.864, -6.108, 16.289], [-4.547, -16.146, 16.291], [-2.114, -13.824, 16.313], [0.341, -11.493, 16.296], [2.784, -9.194, 16.294], [-5.803, -8.164, 14.716], [-3.354, -5.863, 14.737], [-0.923, -3.548, 14.737], [-9.139, -7.383, 14.714], [-4.928, -11.246, 14.741], [-2.467, -8.925, 14.739], [-0.036, -6.623, 14.737], [-8.27, -10.48, 14.721], [-4.029, -14.322, 14.758], [-1.578, -12.006, 14.762], [0.866, -9.673, 14.742], [-7.38, -13.543, 14.739], [-6.683, -5.077, 14.732], [-4.247, -2.774, 14.761], [1.76, -12.77, 14.742], [-6.465, -16.613, 14.731], [-7.228, -6.882, 13.164], [-4.775, -4.571, 13.19], [-2.347, -2.252, 13.198], [0.104, 0.063, 13.178], [-6.354, -9.978, 13.171], [-3.894, -7.666, 13.174], [-1.457, -5.346, 13.181], [0.982, -3.029, 13.171], [-5.46, -13.06, 13.195], [-3.014, -10.75, 13.199], [-0.569, -8.434, 13.182], [1.869, -6.122, 13.176], [-4.552, -16.128, 13.188], [-2.115, -13.821, 13.215], [0.322, -11.504, 13.202], [2.773, -9.197, 13.185], [-5.413, -6.422, 10.204], [-2.966, -4.11, 10.204], [-0.519, -1.798, 10.204], [-8.75, -5.651, 10.204], [-4.523, -9.504, 10.204], [-2.076, -7.193, 10.204], [0.371, -4.881, 10.204], [-7.86, -8.734, 10.204], [-3.634, -12.587, 10.204], [-1.186, -10.275, 10.204], [1.261, -7.963, 10.204], [-6.97, -11.816, 10.204], [-2.744, -15.67, 10.204], [-0.297, -13.358, 10.204], [2.15, -11.046, 10.204], [-6.081, -14.899, 10.204], [-5.932, -8.22, 8.656], [-3.485, -5.908, 8.656], [-1.038, -3.596, 8.656], [-9.269, -7.45, 8.656], [-5.042, -11.303, 8.656], [-2.595, -8.991, 8.656], [-0.148, -6.679, 8.656], [-8.38, -10.532, 8.656], [-4.153, -14.385, 8.656], [-1.706, -12.073, 8.656], [0.742, -9.761, 8.656], [-7.49, -13.615, 8.656], [-6.822, -5.138, 8.656], [-4.375, -2.826, 8.656], [1.631, -12.844, 8.656], [-6.6, -16.697, 8.656], [-5.413, -6.422, 7.099], [-2.966, -4.11, 7.099], [-0.519, -1.798, 7.099], [-8.75, -5.651, 7.099], [-4.523, -9.504, 7.099], [-2.076, -7.193, 7.099], [0.371, -4.881, 7.099], [-7.86, -8.734, 7.099], [-3.634, -12.587, 7.099], [-1.186, -10.275, 7.099], [1.261, -7.963, 7.099], [-6.97, -11.816, 7.099], [-2.744, -15.67, 7.099], [-0.297, -13.358, 7.099], [2.15, -11.046, 7.099], [-6.081, -14.899, 7.099]]}}], "run_times": ["starting structure from the learned potential PET-MAD (124 atoms): 55 s on 16 vCPUs (AMD EPYC).", "r²SCAN+rVV10 relaxation in our DFT code (124 atoms): 1,195 s on 60 vCPUs (Intel Xeon).", "r²SCAN+rVV10 single point in our DFT code (124 atoms): 430 s on 60 vCPUs (Intel Xeon).", "r²SCAN+rVV10 single points on the whole and its two parts in our DFT code (124 atoms): 1,148 s on 60 vCPUs (Intel Xeon)."]}